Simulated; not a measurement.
{"formula": "MnPd5Zn2", "space_group": "I4/mmm", "property": "altermagnetism and spin splitting", "method": {"name": "r²SCAN", "program": "dft", "known_error": "Its classing of a given order agreed with a second analysis for all 137 antiferromagnets in our tests, so it is as sure as the calculated order and structure."}, "notes": ["The remaining notes are on the crystal's structure and ground state.", "r²SCAN can give a metal moments that are too large, or that the real one lacks, and can choose the wrong order."], "values": {"is_altermagnet": false, "largest_spin_moment_within_a_sphere_μB": 4.27}, "structure": {"cell": {"a": 4.07, "c": 13.934}, "sites": [["Mn", "2a", 0, 0, 0], ["Pd", "2b", 0, 0, 0.5], ["Pd", "8g", 0, 0.5, 0.1344], ["Zn", "4e", 0, 0, 0.2502]], "relaxed_in": "r²SCAN", "starting_structure": "a calculated one from the Alexandria database"}, "ground_state": {"method": "r²SCAN", "program": "dft", "energy_above_hull_meV_per_atom": 1, "magnetic_order": "antiferromagnetic"}, "notes_on_the_results": {"notes": ["In the calculated order, spins are parallel out to 5.76 Å, and opposed in all of the Mn–Mn pairs at 7.54 Å and in none at 8.14 Å. The real crystal's pattern can be another.", "It isn't an altermagnet, since a translation takes one spin's atoms to the other's, which makes the two spins' bands the same at every k-point. None of the orders that were searched is one."]}}